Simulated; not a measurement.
{"formula": "RhCu2Sn4", "space_group": "R-3m", "property": "Bader charges", "method": {"name": "r²SCAN, with Bader's analysis of the density", "program": "our DFT code", "known_error": "In our tests on over 100 crystals, our DFT code's and VASP's mean charges of an element differed by 0.01 e in the median, and by about 0.3 e at most, in perchlorates, where our DFT code's match a calculation with all the electrons."}, "notes": ["Sites are numbered by element in the order of the structure's list, and are given only where an element's atoms differ by 0.05 e or more.", "A Bader charge is not an oxidation state: in a salt it's usually smaller, and in an alloy it also counts how the atoms share the space.", "Our own script averages the atoms' charges, and gives any maximum of the density on a bond between two like atoms of a non-metal or metalloid to those atoms.", "Electrons between the atoms, as in an electride, count as an atom's unless the density has a maximum there.", "The values leave out spin–orbit coupling.", "The remaining notes are on the crystal's structure and ground state.", "r²SCAN puts grey tin, the reference for Sn, about 0.1 eV per atom too far below white tin, the metal (against the real difference in Mehl et al., arXiv:2010.07168). So a metal's formation energy can be about 0.1 eV too high for each Sn atom, as our fit to measured intermetallics also finds, with a wide scatter. That changes its energy above the hull only where elemental Sn is a competing phase."], "structure": {"cell": {"a": 4.239, "c": 27.06}, "sites": [["Rh", "3a", 0, 0, 0], ["Cu", "6c", 0, 0, 0.0961], ["Sn", "6c", 0, 0, 0.1998], ["Sn", "6c", 0, 0, 0.3764]], "relaxed_in": "r²SCAN", "starting_structure": "a calculated one from the Alexandria database"}, "values": {"mean_charges_e": {"Rh": -0.83, "Cu": -0.25, "Sn": 0.33}, "charges_of_unlike_sites_e": {"Sn1": 0.16, "Sn2": 0.51}, "mean_basin_volumes_Å3": {"Rh": 19.9, "Cu": 15.0, "Sn": 22.6}}, "ground_state": {"method": "r²SCAN", "program": "our DFT code", "energy_above_hull_meV_per_atom": 79, "magnetic_order": "none"}, "run_times": {"this_property": ["Our DFT code, r²SCAN single point with Bader charges (7 atoms, 722 k-points): 25 s on 4 vCPUs (AMD EPYC)."]}}